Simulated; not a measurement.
{"formula": "Au4Ga", "space_group": "Cmmm", "property": "surface energy and work function", "of": {"face": "(0 1 0)", "termination": "2 Au, with Ga at 1.76 Å beneath it as cut"}, "method": {"name": "r²SCAN on a slab", "program": "dft", "known_error": "In our r²SCAN tests, work functions were 0.2 eV too low on average and up to 0.7 (37 faces of 16 crystals), and five elements' mean surface energies within 21% of measurement; compounds' are untested."}, "notes": ["The surface stress is rough: in our test on one face of a metal, it went from 0.8 to 1.9 N/m with the mesh and the thickness.", "The cut breaks 51.0 Au–Au (3.03 to 3.11 Å) bonds per nm², for the two new faces together.", "The slab is bare and stoichiometric. A learned potential (PET-OMat) chose its cut and starting positions, from which r²SCAN relaxed it. A reconstruction may have been missed, and no other thickness was tried.", "The values leave out spin–orbit coupling."], "structure": {"cell": {"a": 3.955, "b": 11.735, "c": 3.969}, "sites": [["Au", "4i", 0, 0.3475, 0], ["Au", "4j", 0, 0.1476, 0.5], ["Ga", "2a", 0, 0, 0]], "relaxed_in": "r²SCAN", "starting_structure": "a calculated one from the Alexandria database", "slab": {"atoms": 15, "thickness_A": 17.6, "surface_cell": {"a": 3.95, "b": 3.97, "gamma": 90.0}}}, "values": {"surface_energy_J_per_m2": 0.64, "work_function_eV": 4.81, "tensile_surface_stress_averaged_over_directions_N_per_m": 1.8, "outer_atoms_move_out_from_slab_middle_A": {"Au": -0.04}}, "ground_state": {"method": "r²SCAN", "program": "dft", "energy_above_hull_meV_per_atom": 23, "magnetic_order": "none"}, "run_times": {"this_property": ["The learned potential PET-OMat, first guess at the structure, which DFT may not use (5 atoms): 7 s on 4 vCPUs (AMD EPYC).", "The learned potential PET-OMat, screening and relaxations of candidate slabs, 3 runs (at most 112 atoms): from 27 s (1 face) to 2.3 min (13 faces) on 16 vCPUs, summing to 3.6 min.", "r²SCAN relaxation in a fixed cell, 3 runs (cell with vacuum): from 17 s (15 atoms, 100 k-points, 3 steps) to 3.9 min (40 atoms, 40 k-points, 7 steps) on 16 vCPUs, summing to 4.5 min.", "r²SCAN single point, 4 runs: from 20 s (15 atoms, 196 k-points, cell with vacuum) to 2.8 min (40 atoms, 70 k-points, cell with vacuum) on 16 vCPUs (Intel Xeon), summing to 4.5 min.", "r²SCAN single point, 2 runs (5 atoms): 50 s (2,268 k-points) and 52 s (2,352 k-points) on 4 vCPUs (Intel Xeon).", "Together these used 3.5 vCPU-hours.", "These runs were for 3 cuts of its faces together."]}}